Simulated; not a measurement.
{"fragment": "O", "formula": "O", "face": "Al₃Sc(111)", "about": "Part of a network of reactions for the thermal atomic layer deposition of Al3Sc on itself. The slab was cut from the crystal at rev-vdW-DF2's lattice (a = 4.094 Å), and is 7.3 Å thick, with its lowest 50% of atoms held and Al and Sc outermost. In rev-vdW-DF2 it had the lowest surface energy of 9 endings of 5 low-index faces that aren't polar, each in its smallest cell, at chemical potentials midway between those of the film's equilibria with its two neighbouring solids. In rev-vdW-DF2's tests of this slab with Cl, CO and an adatom, a finer k-mesh than the energies' moved an energy of adsorption by up to 0.03 eV (2.3%), a wider cell (where the site was the same) by 0.04 eV (2.8%), and more held layers by 0.11 eV (7.6%), where the percentages are of those energies' mean size.", "method": "Plane-wave PAW DFT. rev-vdW-DF2 made the structures and vibrations, from starts that learned potentials proposed, and r²SCAN+rVV10, optB88-vdW and RPBE are single points on those structures. optB88-vdW is close kin to rev-vdW-DF2, so their agreement shows little, and RPBE has no dispersion, so it binds large fragments too weakly. A star marks what is adsorbed. Each fragment is alone in its cell on a clean face, where a film that grows is crowded and rough. Energies are electronic, with no zero-point energy unless they say so. The slab is Al48Sc16, with its lowest 32 atoms held, in a cell of 1.16 nm² by 22.5 Å, with a dipole correction. Its k-mesh is 2×2 shifted for structures and 3×3 shifted for energies, which are extrapolated from a Gaussian smearing of 0.2 eV. Each energy had a search for lower electronic states. rev-vdW-DF2's also tested for a magnet, and the other methods have spin only where it found one. Free molecules and solids were relaxed in rev-vdW-DF2 too, in cells and meshes of their own, and each method has one cutoff for them and the slab. Atoms count as bonded within 1.22 times the sum of their covalent radii plus 0.1 Å, and hollows of different stacking aren't told apart. Wavenumbers are with the slab held still, so by the reduced mass the stretch of a bond to one of its atoms is too low, by up to about half where that atom is much the lighter.", "search": "The learned potential PET-MAD relaxed 32 starts, which were made by docking it at random sites. Another learned potential relaxed 48 more starts. DFT relaxed 2 of the proposed structures.", "known_errors": ["Against 9 binding energies of H, O and small molecules on Ru, Rh and Ir, derived from measurements, the mean absolute error was 0.33 eV (29% of the mean size) in rev-vdW-DF2, 0.49 (43%) in r²SCAN+rVV10, 0.33 (29%) in optB88-vdW and 0.29 (25%) in RPBE. In rev-vdW-DF2, all of them were too strong. RPBE's error is mostly that of NH₃ and two alkanes, which it binds too weakly or not at all. In rev-vdW-DF2, 7 differences between them of over 0.2 eV (0.61 on average) were 25% off, and 100% had the right sign. So rev-vdW-DF2 missed our pass mark (0.2 eV and 25%, with differences under 50% off and 85% right in sign). Trends between faces are barely tested. No measured case had a halogen, a precursor or a large ligand, or was on Mo or a compound.", "A random 75 early fragments were searched again, about three times as hard and from another seed. In rev-vdW-DF2 that found a state over 0.1 eV lower (3% of a mean formation energy) in 6 of them, by at most 0.8 eV. The larger ones among them had had about 50 to 65 starts on PET-MAD, where later ones have 112."], "formation_energy_eV": {"reaction": "H2O(g) → O* + H2(g)", "rev-vdW-DF2": -2.2, "r²SCAN+rVV10": -2.27, "optB88-vdW": -2.37, "RPBE": -1.74, "range": "0.63 eV, 29% of their mean size (0.17 eV without RPBE)", "signs": "agree"}, "in_rev-vdW-DF2": {"bonded": "O to 2 Al and 1 Sc", "bonds_to_the_slab_Å": {"O1–Al(s)": [1.84, 1.84], "O1–Sc(s)": [2.03]}, "bader_charge_e": -1.65, "work_function_eV": {"clean": 4.43, "with_it": 4.43}, "d_band_centre_of_the_bonded_atoms_when_clean_eV": 1.95, "largest_move_of_a_slab_atom_Å": 0.11, "wavenumbers_cm-1": "380 416 466", "poses_and_their_eV_above_it_on_the_structures_mesh": [["O to 2 Al and 1 Sc", 0.0], ["O to 2 Al and 1 Sc", 0.04]], "structure_Å": "O1 0.00 0.00 0.86; Sc(s) -1.55 -0.90 -0.09; Al(s) 1.37 -0.94 0.08; Al(s) -0.12 1.66 0.08"}, "run_times": ["a search for a fragment's poses with the learned potential PET-MAD (65 atoms): 47 s on 16 vCPUs (AMD EPYC).", "relaxations with a learned potential, and not DFT (65 atoms): 4 s on one shared H100.", "rev-vdW-DF2 relaxation of a slab, 3 runs (64 to 65 atoms): 17 to 56 s each on 16 vCPUs (AMD EPYC, Intel Xeon).", "rev-vdW-DF2 single point on a slab, with a search for lower electronic states, 3 runs (64 to 65 atoms): 12 to 204 s each on 16 vCPUs (AMD EPYC).", "r²SCAN+rVV10 single point on a slab, with a search for lower electronic states, 2 runs (64 to 65 atoms): 67 to 69 s each on 16 vCPUs (AMD EPYC).", "optB88-vdW single point on a slab, with a search for lower electronic states, 2 runs (64 to 65 atoms): 29 to 30 s each on 16 vCPUs (AMD EPYC).", "RPBE single point on a slab, with a search for lower electronic states, 2 runs (64 to 65 atoms): 15 to 25 s each on 16 vCPUs (AMD EPYC).", "rev-vdW-DF2 force constants of an adsorbate by finite differences in the DFT code (65 atoms): 71 s on 16 vCPUs (Intel Xeon)."]}